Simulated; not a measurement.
{"formula": "Li3DyHo2Te6", "space_group": "C2/m", "property": "refractive index and optical absorption", "method": {"name": "r²SCAN+rVV10 by independent particles, moved to HSE06's gap, without excitons, local fields, phonons or spin–orbit coupling", "program": "our DFT code", "known_error": "We have no test with 4f electrons held in the core, and in our tests on 54 other crystals with direct gaps over 1.2 eV, it missed the refractive index measured below the gap by 3% on average."}, "notes": ["If p, d or f levels of Te form a band edge, spin–orbit coupling mixes them, which can brighten a weak or forbidden transition, though not one that parity forbids. The 4f electrons of Dy and Ho are held in the core, so every transition from or to them is missing, and the real crystal can absorb light below these onsets.", "The onsets share the error of HSE06's gap. In our tests on six semiconductors with 4f electrons in the core, HSE06's gap was narrower than the measured one, mostly an edge of absorption, by 0.35 eV on average and by up to 0.6.", "Coordinates of k are in the reciprocal axes of the conventional cell.", "The remaining notes are on the crystal's structure and ground state.", "Dy and Ho are calculated as trivalent, with their 4f electrons held in the core, so those moments and levels are left out. Their PAW files are pslibrary's, regenerated with an added f projector that was set by agreement with VASP.", "The gap in r²SCAN+rVV10 is typically 20 to 30% too narrow, by our tests.", "With spin–orbit coupling a gap in r²SCAN+rVV10 is usually too narrow, so it needn't be nearer the real one than the gap without.", "The ground state's values with spin–orbit coupling are our DFT code's without it, plus the changes that VASP finds in r²SCAN, since our DFT code can't add it with our PAW files that hold 4f electrons in the core."], "caution": "Some of these results are doubtful; see the notes after them.", "structure": {"cell": {"a": 7.452, "b": 12.908, "c": 7.432, "beta": 109.48}, "sites": [["Li", "2a", 0, 0, 0], ["Li", "4g", 0, 0.3335, 0], ["Dy", "2d", 0, 0.5, 0.5], ["Ho", "4h", 0, 0.1667, 0.5], ["Te", "4i", 0.2502, 0, 0.7541], ["Te", "8j", 0.2483, 0.1672, 0.246]], "relaxed_in": "r²SCAN+rVV10", "starting_structure": "a calculated one from the Alexandria database"}, "values": {"refractive_index_at_long_wavelengths": 2.77, "electronic_permittivity": 7.65, "refractive_index_at_589_nm": 3.14, "refractive_index_at_589_nm_by_polarisation": {"perpendicular to the ab plane": 2.96, "along b": 3.23, "along a": 3.23}, "birefringence_at_long_wavelengths": 0.135, "birefringence_at_589_nm": 0.264, "abbe_number": null, "onset_of_direct_absorption_at_1_per_μm_eV": 2.84, "onset_above_band_gap_eV": 1.29, "onset_of_direct_absorption_at_10_per_μm_eV": 2.92, "direct_absorption_at_589_nm_per_μm": 0, "efficiency_of_an_ideal_solar_cell_0.5_μm_thick_by_direct_absorption_percent": 3.2}, "ground_state": {"method": "r²SCAN+rVV10", "program": "our DFT code", "energy_above_hull_meV_per_atom": 0, "magnetic_order_without_4f_moments": "none"}, "notes_on_the_results": {"notes": ["Every transition is moved up by 0.35 eV, which makes the least direct gap 2.23 eV, as in HSE06. The band gap in HSE06 is 1.55 eV, and without phonons nothing is absorbed between the two.", "The transition across r²SCAN+rVV10's least direct gap, at a point near k = (0, 0.74, 0), is forbidden or nearly so: its Kane energy 2|p|²/m is under 0.01 eV. The first transition at that point whose mean Kane energy is 1 eV or more lies 0.80 eV higher.", "Direct absorption that is under 1 per μm, but can still matter in a thick piece, begins at the least direct gap of 2.23 eV.", "The polarisations' onsets lie close together: their spread, from where one reaches 1 per μm to where all do, is 0.03 eV.", "Up to 9 eV, the mean ε₂, smoothed by 0.1 eV, has peaks of 18 at 3.1 eV and 13 at 5.8 eV.", "The mean index rises by 0.4740 from 656 to 486 nm, for an Abbe number of 4.5, which doesn't count, since the crystal absorbs at or near those wavelengths.", "Sunlight (AM1.5G) offers 27.2 mA/cm² above the band gap of 1.55 eV, of which a film 500 nm thick on a mirror, with no reflection at its front, absorbs 2.9 by direct transitions. With only the radiative loss of a perfect absorber with that gap, a film's efficiency would be 3.2%. With so indirect a gap a real film also absorbs with a phonon's help, as silicon does, and could be far more efficient.", "Spin–orbit coupling, which is left out, narrows the least direct gap by an estimated 0.12 eV, and may move the onsets by as much. A solar cell's efficiency could be far from this one.", "The remaining notes are on the crystal's structure and ground state.", "The ground state's band edges weren't searched for again with spin–orbit coupling, so its gap with that may be too wide."]}, "run_times": {"this_property": ["Our DFT code, HSE06 single point with band energies (12 atoms, 60 k-points, bands at 4 k-points): 3.1 min on 16 vCPUs (AMD EPYC).", "Our DFT code, r²SCAN+rVV10 single point with independent-particle optics (12 atoms, 60 k-points, 30-point k-mesh for the optics, 145 bands, k·p interpolation between the k-points): 8.7 min on 4 vCPUs (Intel Xeon).", "Our DFT code, r²SCAN+rVV10 single point with independent-particle optics (12 atoms, 60 k-points, 1 k-point for the optics, 38 empty bands): 90 s on 4 vCPUs (Intel Xeon).", "Together these used 90 vCPU-minutes."]}}